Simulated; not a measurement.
{"material": "amorphous B₅₇N₃₁H₁₂ at 2.640 g/cm³", "nominal_atomic_percent": {"B": 57.0, "H": 12.0, "N": 31.0}, "how_its_cells_were_made": "Learned potentials (NEPs) cooled 6 melts of about 108 atoms (starting temperature 3800 to 4000 K) at 8.8 to 34 K/ps, at the stated density. Of several coolings of each, the amorphous one of lowest energy was annealed by the learned potential PET-MAD. The amorphous ones were 4 from NEP89. VASP, in r²SCAN+rVV10 without spin, then relaxed each glass's atoms at 0 K. Springs hindered gas molecules from forming while it was hot. The density is an input. So fast a quench leaves far more dangling bonds than a real film has, and the composition may really crystallise or unmix.", "cell": "Number 3 of 4. One cell's values scatter about the glass's.", "atoms_in_the_cell": {"B": 63, "H": 13, "N": 34}, "structure": {"method": "A learned potential's quench, last relaxed in r²SCAN+rVV10 by our DFT code.", "cubic_cell_side_angstrom": 9.029, "positions_angstrom": {"B": [[6.65, 4.51, 3.28], [0.72, 3.88, 0.12], [5.42, 0.71, 7.75], [2.52, 3.74, 2.23], [7.65, 0.06, 6.71], [4.8, 4.54, 1.57], [3.14, 4.54, 8.78], [5.45, 3.59, 8.29], [1.32, 0.89, 2.52], [3.58, 6.06, 3.12], [7.09, 8.43, 0.14], [6.18, 1.79, 1.21], [3.16, 8.91, 6.83], [0.72, 8.45, 5.11], [7.87, 4.14, 7.5], [0.71, 8.5, 1.63], [8.49, 7.39, 0.6], [1.83, 7.11, 4.56], [8.75, 1.5, 8.45], [2.65, 6.37, 5.97], [3.11, 0.04, 8.84], [2.17, 0.79, 3.95], [0.17, 7.06, 4.21], [2.22, 6.8, 7.58], [3.3, 0.3, 5.17], [4.38, 0.12, 1.92], [1.51, 1.6, 0.84], [3.52, 8.49, 3.56], [7.05, 7.39, 1.57], [5.32, 8.27, 3.1], [1.18, 4.63, 7.12], [8.88, 9.0, 0.21], [6.04, 4.62, 5.72], [4.28, 4.08, 3.99], [6.75, 2.37, 6.46], [4.69, 8.42, 4.78], [0.08, 2.35, 6.23], [5.76, 6.74, 2.43], [2.28, 8.07, 2.05], [7.6, 0.86, 1.4], [4.88, 1.25, 5.12], [8.46, 4.72, 5.11], [7.15, 2.52, 4.83], [8.63, 0.38, 2.64], [4.02, 6.85, 0.63], [6.1, 0.02, 1.63], [3.7, 4.28, 6.38], [8.36, 8.55, 4.14], [0.09, 4.42, 2.69], [7.04, 7.0, 5.38], [0.37, 0.89, 4.13], [8.86, 6.8, 6.68], [6.11, 0.2, 4.26], [1.89, 4.78, 4.54], [7.34, 4.53, 0.91], [3.9, 2.22, 0.7], [0.69, 8.67, 7.82], [8.74, 6.14, 8.52], [4.76, 6.87, 5.36], [8.54, 7.61, 2.6], [3.16, 1.92, 4.67], [2.78, 2.1, 2.86], [5.46, 2.26, 2.68]], "H": [[4.36, 6.21, 4.18], [7.44, 2.14, 1.15], [4.69, 2.28, 6.81], [1.2, 2.05, 6.54], [2.06, 6.22, 0.47], [5.81, 5.5, 0.04], [4.95, 6.97, 8.9], [2.66, 2.64, 5.45], [6.32, 5.86, 3.32], [1.36, 5.37, 1.58], [0.17, 2.87, 4.25], [7.8, 6.59, 7.6], [3.9, 6.43, 6.22]], "N": [[2.86, 6.08, 8.88], [8.73, 2.11, 4.75], [2.31, 4.74, 6.02], [2.69, 7.25, 3.27], [8.37, 6.29, 5.33], [8.33, 4.63, 8.83], [8.04, 1.6, 7.08], [4.07, 4.12, 7.74], [6.64, 8.79, 7.81], [3.53, 3.81, 1.03], [5.97, 6.18, 5.75], [7.1, 4.15, 4.68], [7.74, 4.4, 2.26], [0.52, 4.49, 4.07], [3.42, 8.23, 1.07], [5.9, 4.56, 0.46], [6.02, 1.71, 4.06], [0.0, 8.33, 6.59], [2.97, 4.67, 3.48], [5.33, 2.11, 8.96], [4.48, 6.01, 1.9], [5.29, 3.86, 2.89], [2.74, 1.46, 0.13], [4.67, 4.14, 5.34], [5.41, 1.63, 6.51], [8.93, 3.99, 6.51], [4.15, 0.02, 7.79], [0.84, 6.09, 7.51], [7.17, 8.54, 5.11], [1.16, 4.37, 1.63], [4.07, 1.65, 2.14], [6.51, 3.79, 7.14], [0.47, 2.43, 0.17], [2.08, 8.36, 7.85]]}}, "density": {"method": "It's an input.", "g_per_cm3": 2.64}, "pressure": {"method": "The static pressure at that density, in r²SCAN+rVV10 by our DFT code.", "known_error": "It was within 1.5 GPa of VASP's in 19 films. It depends on the quench, and isn't a prediction of a deposited film's stress.", "gpa": 1.3}, "thermal_conductivity": {"method": "Calculated by the harmonic theory of Allen and Feldman, in r²SCAN+rVV10 without spin, by our plane-wave PAW DFT code. That relaxed the cell's atoms again at its volume, to 0.003 eV/Å, and found its force constants by perturbation theory, at 500 eV and the k-point (¼, ¼, ¼). They were interpolated to 4×4×4 wavevectors, with the long-ranged forces of the Born charges. A mode's diffusivity sums its couplings to the others by the heat flux, and we gave that sum's delta function a Gaussian's standard deviation of 2.4 meV, which is four spacings of the lower half of the modes. The modes have Bose–Einstein statistics, and the structure is frozen at every temperature. Anharmonicity, the long free paths of sound waves, any electrons' heat and a film's interfaces are left out.", "known_error": "It failed its check, and can read far too low. For 17 films of silicon nitride, silicon and carbon at room temperature, it gave a median 0.7 of the measured value, and 0.4 to 1.0 for eight in ten. It told them apart no better than one constant does. Hydrogenated silicon came out at a third of the measured value, and a bulk diamond-like carbon at under a tenth. Three carbon films read 0.8 to 1.5 at room temperature, and 0.4 to 0.9 at 100 K.", "cautions": ["Some of these results are doubtful; see the notes after them."], "at_300_k_w_per_m_k": 1.97, "along_x_y_and_z_at_300_k_w_per_m_k": [2.15, 1.68, 2.07], "by_temperature_w_per_m_k": {"100 K": 0.495, "150 K": 0.913, "200 K": 1.32, "250 K": 1.68, "300 K": 1.97, "400 K": 2.39, "500 K": 2.66, "600 K": 2.83}, "notes_on_the_results": {"cautions": ["In this cell, halving or doubling the Gaussian changes the value at 300 K by 14%.", "In this cell, halving or doubling the Gaussian changes the value at 100 K by 40%."]}}, "dielectric_response": {"method": "Perturbation theory in r²SCAN+rVV10 by our DFT code, on a shifted 2×2×2 mesh, with the ions' part from the harmonic modes at Γ. One soft mode can dominate that part in a cell.", "known_error": "These weren't checked against measurements, and defect levels in a quenched cell's gap can inflate them. In 16 cells the electronic constant was a median 7% above that of a method in VASP, and the static one 11%.", "electronic_dielectric_constant": 7.31, "static_dielectric_constant": 12.9, "mean_born_charges_e": {"B": 1.23, "H": -0.13, "N": -2.23}}, "notes_on_the_results": {"remarks": ["2 of the 6 melts ended with crystallites or stacked layers, and are left out."]}, "run_times": ["r²SCAN+rVV10 relaxation, perturbation theory with a field and Allen–Feldman sums in our DFT code (110 atoms): 369 s on 16 vCPUs (AMD EPYC)."]}